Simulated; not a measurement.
{"formula": "Li4PbSnO6", "space_group": "C2", "property": "orbital make-up of the electronic states", "method": {"name": "r²SCAN, with Löwdin's projections of the states", "program": "our DFT code", "known_error": "In our tests on 61 crystals, our DFT code and VASP agreed within 0.05 eV on a centre and 1 point on a share nine times in ten, but another choice of orbitals often changes a share by 10 to 60% of itself, and typically moves a centre by 0.1 eV, or by 0.3 for an early metal's d and 0.7 for a metal's p."}, "notes": ["Our DFT code projects the states on free atoms' orbitals, made orthogonal by Löwdin's method, and our own script averages over energy, so counts and shares are approximate.", "A shell's centre is the mean energy of the middle 80% of its filled states, over all its element's atoms, and its marks are the means around their 10% and 90% points. Its count includes its share of the bonds, so a formally empty shell has one too.", "What a shell has below the lowest energy that is counted, as in the 2s bands of N, O and F, is left out, so its count can be short.", "Energies are from the valence-band top, and states are counted down to −12 eV, or −17 for Pb 6s and Sn 5s. A shell may have gaps between its marks, so its centre is a mean and needn't be a level. Weight in a distant band can pull a mark far out, and the centre too.", "The shares of the highest filled and the lowest empty state are means over any states that are degenerate with them. Those within 0.3 eV can differ, since a flatter band nearby can outweigh that state.", "The rest of the states lies in shells that aren't named, such as most elements' outer s, or in no orbital, as between the atoms. At the lowest empty state it is so large that the named shells are a poor description. Most metals' empty p shells aren't projected on, so their neighbours' counts and shares take in part of that weight.", "These states are calculated without spin–orbit coupling, which would split Pb 6p and Sn 5p.", "The remaining notes are on the crystal's structure and ground state.", "The gap in r²SCAN is typically 20 to 30% too narrow, by our tests."], "values": {"filled_shells": {"Pb 6s": {"electrons_per_atom": 0.9, "centre_eV": -6.67, "lower_mark_eV": -6.8, "upper_mark_eV": -6.0}, "Pb 6p": {"electrons_per_atom": 0.9, "centre_eV": -3.09, "lower_mark_eV": -4.1, "upper_mark_eV": -1.6}, "Sn 5s": {"electrons_per_atom": 0.7, "centre_eV": -5.52, "lower_mark_eV": -6.5, "upper_mark_eV": -5.3}, "Sn 5p": {"electrons_per_atom": 0.9, "centre_eV": -3.2, "lower_mark_eV": -4.1, "upper_mark_eV": -1.8}, "O 2p": {"electrons_per_atom": 5.1, "centre_eV": -1.59, "lower_mark_eV": -4.3, "upper_mark_eV": -0.3}}, "shares_within_0.3_eV_of_the_valence_band_top_percent": {"O 2p": 97, "the rest": 3}, "shares_within_0.3_eV_of_the_conduction_band_bottom_percent": {"O 2p": 38, "Pb 6s": 20, "Sn 5s": 3, "the rest": 38}, "shares_of_the_highest_filled_state_percent": {"O 2p": 97, "the rest": 2}, "shares_of_the_lowest_empty_state_percent": {"O 2p": 34, "Pb 6s": 19, "Sn 5s": 4, "the rest": 44}}, "structure": {"cell": {"a": 5.389, "b": 9.347, "c": 5.264, "beta": 109.71}, "sites": [["Li", "2a", 0, 0, 0], ["Li", "2a", 0, 0.3123, 0], ["Li", "2a", 0, 0.6694, 0], ["Li", "2b", 0, 0.1578, 0.5], ["Pb", "2b", 0, 0.491, 0.5], ["Sn", "2b", 0, 0.8251, 0.5], ["O", "4c", 0.2381, 0.8269, 0.2625], ["O", "4c", 0.232, 0.6648, 0.7428], ["O", "4c", 0.2419, 0.9811, 0.7391]], "relaxed_in": "r²SCAN", "starting_structure": "a calculated one from the Open Quantum Materials Database"}, "ground_state": {"method": "r²SCAN", "program": "our DFT code", "energy_above_hull_meV_per_atom": 10, "magnetic_order": "none"}, "run_times": {"this_property": ["Our DFT code, r²SCAN single point with density of states (12 atoms, 180 k-points, 1,859-point k-mesh for the density of states): 32 s on 16 vCPUs (Intel Xeon)."]}}